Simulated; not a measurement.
{"formula": "MnSbO4", "space_group": "Pnc2", "property": "magnetic ground state among collinear orders", "method": {"name": "r²SCAN+U (U = 1.7 eV on Mn)", "program": "dft", "known_error": "On oxides and halides with a U in our tests, it told rightly whether a magnet has a net moment or is an antiferromagnet in 158 of 184, missed measured ordered moments by 0.3 μB on average, and gave an order to 10 of 11 that really have none. Its competing phases and elements may have used any of our builds. Put on one zero, their energies agreed within 0.13 meV per atom in nine of ten, but about one magnetic run in fifty ended in another state."}, "notes": ["The moments are spins alone, and a site's is that within a sphere whose radius is about 0.4 of its atom's shortest bond.", "A label such as O1 counts that element's sites, in the structure's order.", "The values with spin–orbit coupling rest on a further run, with no atom moved and the spins started along c. All the others leave it out.", "In our tests on oxides, the gap in r²SCAN with a U missed measured ones by 0.5 eV on average, and was about as often too wide as too narrow."], "caution": "Some of these results are doubtful; see the notes after them.", "values": {"magnetic_order": "antiferromagnetic", "kind_of_order_is_decided_in_this_method": false, "net_moment_μB_per_formula_unit": 0.0, "site_moments_μB": {"Mn": [3.48, -3.48], "O1": [0.06, -0.06], "O2": [0.04, -0.04]}, "with_spin_orbit": {"sizes_of_spin_moments_μB": {"Mn": 3.48}}, "without_it_on_the_same_k_points": {"sizes_of_spin_moments_μB": {"Mn": 3.48}}, "list_of_orders": [{"order": "the ground state's order (spins opposed in none of the Mn–Mn pairs at 3.58 Å, none at 4.57 Å and all at 5.20 Å)", "energy_meV_per_magnetic_atom": -0.6}, {"order": "parallel spins", "energy_meV_per_magnetic_atom": 0}, {"order": "spins opposed in 1/4 of the Mn–Mn pairs at 3.58 Å, half at 4.57 Å and all at 5.20 Å", "energy_meV_per_magnetic_atom": 8.6}, {"order": "spins opposed in half of the Mn–Mn pairs at 3.58 Å, none at 4.57 Å and all at 5.20 Å", "energy_meV_per_magnetic_atom": 15.4}, {"order": "spins opposed in all of the Mn–Mn pairs at 3.58 Å, none at 4.57 Å and all at 5.20 Å", "energy_meV_per_magnetic_atom": 35}]}, "structure": {"cell": {"a": 5.209, "b": 4.569, "c": 5.495}, "sites": [["Mn", "2a", 0, 0, 0], ["Sb", "2b", 0.5, 0, 0.3117], ["O", "4c", 0.1703, 0.2219, 0.2654], ["O", "4c", 0.3427, 0.7404, 0.5494]], "relaxed_in": "r²SCAN+U (U = 1.7 eV on Mn)", "starting_structure": "a calculated one from the Alexandria database"}, "ground_state": {"method": "r²SCAN+U", "program": "dft", "energy_above_hull_meV_per_atom": 45}, "notes_on_the_results": {"notes": ["By their coarse meshes of k-points, the list's energies can be several meV off.", "The crystal lies 45 meV per atom above another structure of this formula, one built by analogy with a form of CrSbO₄, in space group Cmmm.", "The magnetic order is undecided, since the lowest states are too close to rank with confidence. One of them has a net moment of 4.0 μB per formula unit, and the values are for another. Spins are parallel out to 4.57 Å, and opposed in all of the Mn–Mn pairs at 5.21 Å and in none at 5.49 Å. The spins form alternating (100) layers, 5.2 Å apart.", "This is the lowest state found from 11 collinear starts. The list's distances and energies, per Mn, are from rougher runs with fewer k-points, on the structure relaxed from parallel spins. With the two compared states relaxed and with the full k-points, this state lies 0.6 meV per Mn below parallel spins. The gap depends on the order: in r²SCAN+U and on the same k-points, another state, with a net moment of 4.0 μB per formula unit, has no gap. The list leaves out further states, from +16.7 up. In the list, the state at 0 is a metal.", "The electrons with a U may settle in several states, and this is the lowest that a search found in this cell."]}}